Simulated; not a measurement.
{"formula": "CaIr2Al9", "space_group": "I4_1/amd", "property": "relaxed structure and formation energy", "method": {"name": "r²SCAN", "program": "dft", "known_error": "On alloys and other crystals with few anions or none in our tests, it missed measured formation enthalpies by 0.05 eV per atom and volumes by 1.5% on average. Its competing phases and elements may have used any of our builds. Put on one zero, their energies agreed within 0.13 meV per atom in nine of ten, but about one magnetic run in fifty ended in another state."}, "notes": ["A learned potential took the relaxation's first steps, and DFT finished it. No distortion of lower symmetry was looked for, except any that an order of spins or orbitals brings, so the crystal may be unstable against one.", "The values with spin–orbit coupling rest on a further run, with no atom moved. All the others leave it out.", "The hull is built from a list of measured and predicted phases of these elements, in the same method. Most of those were relaxed by a learned potential and then loosely by DFT, which in a few left the potential's cell as it was.", "In our tests the cohesive energies of 22 transition metals missed by 0.4 eV per atom on average, and a compound carries its elements' errors in proportion.", "The states at the Fermi level are averaged over about 0.1 eV.", "A label such as Al1 counts that element's sites, in the structure's order.", "The formation energy is relative to fcc Ca, fcc Ir and fcc Al."], "values": {"formation_energy_eV_per_atom": -0.565, "energy_above_hull_meV_per_atom": 54, "cohesive_energy_eV_per_atom": 4.62, "band_gap_eV": 0.0, "states_at_fermi_level_per_eV_per_atom": 0.4, "unenhanced_sommerfeld_coefficient_mJ_per_K2_per_mol_of_atoms": 0.94, "density_g_per_cm3": 5.59, "volume_Å3_per_atom": 16.53, "magnetic_order": "none", "formation_energy_with_spin_orbit_eV_per_atom": -0.56, "band_gap_with_spin_orbit_eV": 0.0, "states_at_fermi_level_with_spin_orbit_per_eV_per_atom": 0.39, "dimensions_of_bonding": 3, "is_polar": false, "nearest_neighbours_Å": {"Ir–Al": 2.59, "Ca–Al": 3.29}, "neighbours": {"Ca": "18 Al (8 at 3.29, 2 at 3.42 and 8 at 3.51 Å) and 4 Ir at 3.72 Å", "Ir": "10 Al (8 at 2.59 and 2 at 2.82 Å) and 2 Ca at 3.72 Å", "Al1": "4 Ir at 2.82 Å, 8 Al at 2.84 Å and 2 Ca at 3.42 Å", "Al2": "2 Ir at 2.59 Å, 8 Al at 2.64 to 2.89 Å and 2 Ca at 3.29 and 3.51 Å"}, "lowest_mixture_of_other_formulas": [{"formula": "CaIr2Al10", "space_group": "Cmcm", "share_of_atoms": 0.812, "formation_energy_eV_per_atom": -0.58, "structure_is_from": "Alexandria"}, {"formula": "Ca2Ir3Al9", "space_group": "Cmcm", "share_of_atoms": 0.146, "formation_energy_eV_per_atom": -0.805}, {"formula": "IrAl3", "space_group": "P6_3/mmc", "share_of_atoms": 0.042, "formation_energy_eV_per_atom": -0.742, "structure_is_from": "the Materials Project"}], "energy_above_that_mixture_meV_per_atom": 54}, "structure": {"origin_choice": 2, "cell": {"a": 10.764, "c": 6.848}, "sites": [["Ca", "4a", 0, 0.75, 0.125], ["Ir", "8d", 0, 0, 0.5], ["Al", "4b", 0, 0.25, 0.375], ["Al", "32i", 0.1226, 0.0502, 0.1844]], "relaxed_in": "r²SCAN", "before_relaxation": {"source": "a calculated one from the Alexandria database", "space_group": "I4_1/amd", "origin_choice": 2, "cell": {"a": 10.857, "c": 6.871}, "sites": [["Ca", "4a", 0, 0.75, 0.125], ["Ir", "8d", 0, 0, 0.5], ["Al", "4b", 0, 0.25, 0.375], ["Al", "32i", 0.1217, 0.0515, 0.1825]]}}, "notes_on_the_results": {"notes": ["Another structure of this formula, one built by analogy with a form of CaCo₂Al₉, in space group P6/mmm, lies 8 meV per atom above the crystal.", "No lower state came from starting with parallel or opposed spins."]}, "run_times": {"relaxation_and_ground_state": ["The learned potential PET-MAD, first guess at the structure, which DFT may not use (24 atoms): 15 s on 4 vCPUs (AMD EPYC).", "r²SCAN single point, 2 runs (24 atoms): 12 s (96 k-points, light settings) and 28 s (32 k-points, spin-polarised) on 4 vCPUs (AMD EPYC).", "r²SCAN single point, 9 runs: from 8 s (24 atoms, 96 k-points, spin-polarised, light settings) to 73 s (48 atoms, 108 k-points, spin-polarised, light settings) on 16 vCPUs (AMD EPYC), summing to 3.2 min.", "r²SCAN relaxation (24 atoms, 96 k-points, 4 steps): 13 s on 16 vCPUs (AMD EPYC).", "r²SCAN single point with band energies (24 atoms, 108 k-points, bands at 81 k-points): 25 s on 16 vCPUs (AMD EPYC).", "r²SCAN single point with density of states (24 atoms, 45 k-points, 360-point k-mesh for the density of states): 11 s on 16 vCPUs (AMD EPYC).", "r²SCAN+SOC single point with density of states (24 atoms, 45 k-points, 360-point k-mesh for the density of states): 26 s on 16 vCPUs (AMD EPYC).", "Together these used 75 vCPU-minutes."]}}